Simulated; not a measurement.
{"formula": "HfGe2O6", "space_group": "C2/c", "property": "point defect", "of": {"defect": "Cl on O's site", "site": ["O", "8f", 0.134, 0.4913, 0.953]}, "method": {"name": "r²SCAN supercell at one k-point, searched from several starting structures in PBEsol, relaxed in VASP, given its energies by single points in our DFT code, corrected for its size, and set against HSE06's band edges", "program": "VASP 6.6.1 for the supercells' structures, with our DFT code for their energies, our DFT code for the band edges and the permittivity, and pydefect 0.10.1 for the correction", "known_error": "Twenty donors' levels were 0.15 eV from measured ones on average, but the seven deeper than 0.1 eV were 0.4 off and the worst 1.4; formation energies were 0.5 eV off for Schottky and Frenkel pairs, nearly all in halides, and a like calculation of neutral oxygen vacancies was 0.8 eV off. All those tests but the oxygen vacancies' had VASP's energies for the supercells, and not our DFT code's. The cells weren't relaxed again in our DFT code, which would usually change the energies only slightly. A capture's relaxation and emission peak are more sensitive to that."}, "notes": ["The remaining notes are on the crystal's structure and ground state.", "The gap in r²SCAN is typically 20 to 30% too narrow, by our tests."], "caution": "Some of these results are doubtful; see the notes after them.", "values": {"host_band_gap_eV": 5.96, "stable_charges": [1, -1], "transition_levels": [{"charges": "+1/-1", "above_valence_band_eV": 4.15, "below_conduction_band_eV": 1.82}], "formation_energy_with_fermi_level_at_valence_band_top_eV": {"+1": -2.39, "0": 1.99, "-1": 5.9}, "formation_energy_with_fermi_level_in_mid_gap_eV": 0.59, "growth_for_these_energies": {"favours_the_defect": "most", "chemical_potentials_from_elements_at_0_K_eV": {"Cl": -1.37, "O": -2.73}, "in_equilibrium_with": ["the phases into which the crystal would decompose, in its place", "elemental Ge", "solid GeO₂ from the Materials Project", "solid GeCl₄ from the Materials Project"]}, "capture_of_a_carrier": {"charge_before": -1, "captures": "hole", "zero_phonon_line_eV": 3.92, "relaxation_energy_eV": 1.31, "mean_phonon_energy_meV": 59, "huang_rhys_factor": 22.2, "classical_barrier_to_nonradiative_capture_eV": 1.29, "emission_peak_if_radiative_eV": 2.61, "emission_width_at_300_K_eV": 0.73}}, "structure": {"cell": {"a": 10.187, "b": 9.296, "c": 5.649, "beta": 109.46}, "sites": [["Hf", "4e", 0, 0.107, 0.25], ["Ge", "8f", 0.2012, 0.417, 0.2505], ["O", "8f", 0.1147, 0.0627, 0.6298], ["O", "8f", 0.134, 0.4913, 0.953], ["O", "8f", 0.1456, 0.2405, 0.2303]], "relaxed_in": "r²SCAN", "starting_structure": "a calculated one from the Alexandria database"}, "ground_state": {"method": "r²SCAN", "program": "our DFT code", "energy_above_hull_meV_per_atom": 63, "magnetic_order": "none"}, "notes_on_the_results": {"notes": ["Charges from +1 to −1 were calculated, in a supercell of 72 atoms whose images lie 10.2 Å apart. There, at one mean-value k-point, away from Γ, VASP relaxed 14 defect structures with PBEsol, and then, with r²SCAN, the best at each charge that the defect held. A relaxation stops, often at its first step in the second functional, once it is predicted to gain under 4 meV more in the first or 8 meV in the second, and that gain is counted. One that runs out of steps may have up to 50 meV left. The size correction (after Kumagai and Oba) uses a static permittivity of 7.5 to 9.1 by axis. Of three sites it is on the one that is lowest at a charge of +1, by 0.14 and 0.42 eV in PBEsol. Its other charges were started only there, and on another site its levels may differ.", "Aligned by the mean electrostatic potential, HSE06's valence-band top lies 0.82 eV below r²SCAN's, and its conduction-band bottom 0.38 eV above r²SCAN's, whose gap is 4.76 eV with the supercell's settings. These values leave out spin–orbit coupling, which hardly changes the ground state's gap. Unless it is said below, a deep level stays put while those edges move, so its depth changes by that edge's shift.", "The formation energies and levels are from single points in our DFT code with r²SCAN, at the same k-point, on the structures that VASP relaxed: the perfect cell's and the defect's at charges of +1, 0 and −1. The elements' energies are our DFT code's too, as the chemical potentials are. The structures, the spins, the orbitals that decide which states count and the relaxation that follows a capture are VASP's. So are r²SCAN's own gap and band edges above, and the energy by which the perfect crystal traps a carrier, which therefore compares only roughly with the energies here.", "The level (+1/−1) takes more than one electron at once (negative U), and there the charge 0 lies 0.23 eV higher.", "At a charge of +1, it has 1 Ge at 2.10 Å, where O had 2 Ge at 1.74 Å (of which 1 Ge is now 3.01 Å away), and lies 0.6 Å off the site, and one Ge atom has moved 1.4 Å away from the defect's site. At a charge of −1, it has 1 Ge at 2.08 Å, where O had 2 Ge at 1.74 Å (of which 1 Ge is now 3.39 Å away), and lies 0.8 Å off the site, and one Ge atom has moved 1.5 Å away from the defect's site.", "These energies put the crystal 63 meV per atom above its competing phases of other formulas, so it is taken as level with them, which narrows the chemical potentials' range or fixes them.", "At a charge of −1 the defect can capture a hole from the valence-band top, which frees 3.92 eV. The atoms then move, by 4.6 amu^½ Å in mass-weighted distance, and give 1.31 eV to phonons, so the emission peaks at 2.61 eV. Of that relaxation, 0.27 eV is the correction for the cell's size, mostly for the ions' polarisation beyond it. The motion and its forces are only those within the cell. By the forces that set off that motion, the phonons' mean energy is 59 meV, and so the Huang–Rhys factor is 22. That makes the band 0.66 eV wide at half its height in the cold, and 0.73 eV at 300 K. The two states' parabolas cross 1.3 eV up, which is the classical barrier to capture without light. Any error in HSE06's gap passes into these energies. This capture is at the level (0/−1), 3.92 eV above the valence-band top and 2.05 eV below the conduction-band bottom. That isn't among the levels above, since the state at a charge of 0 misses being stable by 0.23 eV where it comes nearest. In that state, with one unpaired electron and 44% of the atoms' spin on one Ge, it has 1 Ge at 2.09 Å, where O had 2 Ge at 1.74 Å (of which 1 Ge is now 3.17 Å away), and lies 0.8 Å off the site, and one Ge atom has moved 1.3 Å away from the defect's site. Stiff modes rule the phonons' mean energy, so the Huang–Rhys factor is a lower bound. The hole is taken from its band's edge, though by this method it first traps itself in this crystal, by 0.87 eV, which would lower the zero-phonon line by as much. In our tests in GaN, this method's emission peaks were 0.15 to 0.9 eV too low.", "Cl₂ and O₂ are taken as no richer than at 1000 K and 1 bar, and all else is at 0 K. With the Fermi level less than 2.39 eV above the valence-band top, or less than 0.06 eV below the conduction-band bottom, its energy is below zero, so it would form until it had pushed the Fermi level back. No growth is in equilibrium with so unstable a crystal. Its own atoms' chemical potentials are on average 0.06 eV higher than those that are used, and one element's may be many times that, which would shift the formation energies, but not the levels. The supercell's shape and volume were held, and the strain around this Cl reaches its images, so the formation energies may be too high or too low.", "Only the nearest neighbours are listed, so longer bonds may be left out. HSE06 often makes so wide a gap too narrow, by a few tenths of an eV or, in the widest, by over 2 eV, so levels may lie further from one edge or both than is given, and one just inside the true gap may be missed. The edges' error also passes into the formation energies of charged states, and of those with a shallow or localised carrier."]}, "run_times": {"this_property": ["Our DFT code, r²SCAN single point, 5 runs: from 16 s (18 atoms, 36 k-points) to 63 s (72 atoms, 1 k-point) on 4 vCPUs (Intel Xeon), summing to 2.7 min.", "Our DFT code, HSE06 single point (18 atoms, 24 k-points): 44 s on 16 vCPUs (AMD EPYC).", "Our DFT code, r²SCAN single point with band energies (18 atoms, 75 k-points, bands at 4 k-points): 16 s on 4 vCPUs (AMD EPYC).", "Our DFT code, r²SCAN DFPT Γ-point phonons, permittivity and Born charges with their ground state (18 atoms, 36 k-points, further k-points of its own for the field's response): 46 s on 16 vCPUs (AMD EPYC).", "pydefect, finite-size charge corrections, 14 runs: 2 to 3 s each on 4 vCPUs (AMD EPYC), summing to 39 s.", "Its runs, timed or not, include those on the perfect crystal, and any on an element, but not those behind its hull of competing phases."]}}